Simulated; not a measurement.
{"series": "P(CH3)2* → PCH3* + CH3*, on the clean faces of conductors", "what_changes": "the face", "about": "These values are gathered from the members' own records, and the series may have further members that aren't given here. A pair of members is compared in the methods that have both. The methods disagree on it if two put it in opposite orders, each by more than any stated margin, and it's otherwise too close to tell if one is within that margin. Signs are counted likewise. A percentage is null where the mean size is within the margin. Agreement between methods doesn't show that they're right.", "quantities": [{"quantity": "the reaction's energy, in eV", "methods_and_checks": ["Plane-wave PAW DFT. rev-vdW-DF2 made the structures and vibrations, from starts that learned potentials proposed, and r²SCAN+rVV10, optB88-vdW and RPBE are single points on those structures. optB88-vdW is close kin to rev-vdW-DF2, so their agreement shows little, and RPBE has no dispersion, so it binds large fragments too weakly. A star marks what is adsorbed. Each fragment is alone in its cell on a clean face, where a film that grows is crowded and rough. Energies are electronic, with no zero-point energy unless they say so. Against 9 binding energies of H, O and small molecules on Ru, Rh and Ir, derived from measurements, the mean absolute error was 0.33 eV (29% of the mean size) in rev-vdW-DF2, 0.49 (43%) in r²SCAN+rVV10, 0.33 (29%) in optB88-vdW and 0.29 (25%) in RPBE. In rev-vdW-DF2, all of them were too strong. RPBE's error is mostly that of NH₃ and two alkanes, which it binds too weakly or not at all. In rev-vdW-DF2, 7 differences between them of over 0.2 eV (0.61 on average) were 25% off, and 100% had the right sign. So rev-vdW-DF2 missed our pass mark (0.2 eV and 25%, with differences under 50% off and 85% right in sign). Trends between faces are barely tested. No measured case had a halogen, a precursor or a large ligand, or was on Mo or a compound."], "members": [{"member": "Cu(111)", "rev-vdW-DF2": 0.61, "r²SCAN+rVV10": 0.4, "optB88-vdW": 0.69, "RPBE": 0.75}, {"member": "η₂-CuAl(001)", "rev-vdW-DF2": -0.13, "r²SCAN+rVV10": -0.11, "optB88-vdW": -0.16, "RPBE": -0.18}, {"member": "θ-CuAl₂(001)", "rev-vdW-DF2": -0.41, "r²SCAN+rVV10": -0.48, "optB88-vdW": -0.48, "RPBE": -0.48}, {"member": "θ-CuAl₂(101)", "rev-vdW-DF2": 0.09, "r²SCAN+rVV10": 0.02, "optB88-vdW": 0.05, "RPBE": 0.05}], "agreement": {"margin": 0.05, "all methods but RPBE": {"on_each_member's_sign": {"agree": 3, "disagree": 0, "too_close_to_tell": 1}, "on_each_pair's_order": {"agree": 6, "disagree": 0}}, "all methods": {"on_each_member's_sign": {"agree": 3, "disagree": 0, "too_close_to_tell": 1}, "on_each_pair's_order": {"agree": 6, "disagree": 0}}, "r²SCAN+rVV10 against rev-vdW-DF2": {"on_each_member's_sign": {"agree": 3, "disagree": 0, "too_close_to_tell": 1}, "on_each_pair's_order": {"agree": 6, "disagree": 0}, "mean_difference": -0.0825, "mean_absolute_difference_as_percent_of_the_mean_size": 29.8, "mean_absolute_difference_in_changes_between_members_as_percent_of_their_mean_size": 21.0}, "optB88-vdW against rev-vdW-DF2": {"on_each_member's_sign": {"agree": 3, "disagree": 0, "too_close_to_tell": 1}, "on_each_pair's_order": {"agree": 6, "disagree": 0}, "mean_difference": -0.015, "mean_absolute_difference_as_percent_of_the_mean_size": 17.7, "mean_absolute_difference_in_changes_between_members_as_percent_of_their_mean_size": 14.0}, "RPBE against rev-vdW-DF2": {"on_each_member's_sign": {"agree": 3, "disagree": 0, "too_close_to_tell": 1}, "on_each_pair's_order": {"agree": 6, "disagree": 0}, "mean_difference": -0.005, "mean_absolute_difference_as_percent_of_the_mean_size": 24.2, "mean_absolute_difference_in_changes_between_members_as_percent_of_their_mean_size": 19.5}}}, {"quantity": "the barrier, as the rise from the reactants to the highest of them, the top and the products, in eV", "methods_and_checks": ["Plane-wave PAW DFT. rev-vdW-DF2 made the structures and vibrations, from starts that learned potentials proposed, and r²SCAN+rVV10, optB88-vdW and RPBE are single points on those structures. optB88-vdW is close kin to rev-vdW-DF2, so their agreement shows little, and RPBE has no dispersion, so it binds large fragments too weakly. A star marks what is adsorbed. Each fragment is alone in its cell on a clean face, where a film that grows is crowded and rough. Energies are electronic, with no zero-point energy unless they say so. Against 15 barriers of small molecules on Ru, Rh, Ir and NiAl, derived from measurements (three are those of functionals that match molecular beams, one of them RPBE), the mean absolute error was 0.41 eV (46% of the mean size) in rev-vdW-DF2, 0.50 (55%) in r²SCAN+rVV10, 0.35 (39%) in optB88-vdW and 0.16 (18%) in RPBE. On average rev-vdW-DF2 put the 7 from the gas 0.56 eV (77%) too low, the 5 splittings on the surface 0.29 eV (31%) too low and the 3 recombinations 0.28 eV (22%) too high. In rev-vdW-DF2, 29 differences between them of over 0.2 eV (0.87 on average) were 58% off, and 86% had the right sign. So rev-vdW-DF2 missed our pass mark (0.2 eV and 25%, with differences under 50% off and 85% right in sign). RPBE met it. Trends between faces are barely tested. No measured case had a halogen, a precursor or a large ligand, or was on Mo or a silicide."], "members": [{"member": "Cu(111)", "rev-vdW-DF2": 1.28, "r²SCAN+rVV10": 1.25, "optB88-vdW": 1.32, "RPBE": 1.41}, {"member": "η₂-CuAl(001)", "rev-vdW-DF2": 1.77, "r²SCAN+rVV10": 1.88, "optB88-vdW": 1.83, "RPBE": 1.84}, {"member": "θ-CuAl₂(001)", "rev-vdW-DF2": 1.39, "r²SCAN+rVV10": 1.44, "optB88-vdW": 1.38, "RPBE": 1.51}, {"member": "θ-CuAl₂(101)", "note": "The top moves an atom of the slab by 0.89 Å, so it doesn't simply lie on the face as that was cut.", "rev-vdW-DF2": 1.52, "r²SCAN+rVV10": 1.66, "optB88-vdW": 1.54, "RPBE": 1.62}], "agreement": {"margin": 0.05, "all methods but RPBE": {"on_each_member's_sign": {"agree": 4, "disagree": 0}, "on_each_pair's_order": {"agree": 6, "disagree": 0}}, "all methods": {"on_each_member's_sign": {"agree": 4, "disagree": 0}, "on_each_pair's_order": {"agree": 6, "disagree": 0}}, "r²SCAN+rVV10 against rev-vdW-DF2": {"on_each_member's_sign": {"agree": 4, "disagree": 0}, "on_each_pair's_order": {"agree": 6, "disagree": 0}, "mean_difference": 0.0675, "mean_absolute_difference_as_percent_of_the_mean_size": 5.5, "mean_absolute_difference_in_changes_between_members_as_percent_of_their_mean_size": 35.6}, "optB88-vdW against rev-vdW-DF2": {"on_each_member's_sign": {"agree": 4, "disagree": 0}, "on_each_pair's_order": {"agree": 6, "disagree": 0}, "mean_difference": 0.0275, "mean_absolute_difference_as_percent_of_the_mean_size": 2.2, "mean_absolute_difference_in_changes_between_members_as_percent_of_their_mean_size": 14.4}, "RPBE against rev-vdW-DF2": {"on_each_member's_sign": {"agree": 4, "disagree": 0}, "on_each_pair's_order": {"agree": 6, "disagree": 0}, "mean_difference": 0.105, "mean_absolute_difference_as_percent_of_the_mean_size": 7.0, "mean_absolute_difference_in_changes_between_members_as_percent_of_their_mean_size": 12.5}}}]}